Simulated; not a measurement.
{"formula": "Pd3Zn8", "space_group": "C2/m", "property": "electric field gradients and quadrupole couplings", "method": {"name": "r²SCAN", "program": "our DFT code", "known_error": "In our tests on 74 crystals, 83 quadrupole couplings of various elements lay typically 10% from the measured ones, and within 25% four times in five, though small ones can be far off."}, "notes": ["The gradients are for atoms at rest. Vzz is the tensor's principal value of largest size. A coupling is the size of eQVzz/h, for the isotope's tabulated quadrupole moment Q (Stone, IAEA, INDC(NDS)-0833, 2021). A site's number counts its element's sites in the structure's order."], "caution": "Some of these results are doubtful; see the notes after them.", "structure": {"cell": {"a": 8.811, "b": 3.747, "c": 9.478, "beta": 102.13}, "sites": [["Pd", "2a", 0, 0, 0], ["Pd", "4i", 0.0988, 0, 0.6446], ["Zn", "4i", 0.1788, 0, 0.2747], ["Zn", "4i", 0.2732, 0, 0.9094], ["Zn", "4i", 0.3684, 0, 0.5437], ["Zn", "4i", 0.454, 0, 0.1795]], "relaxed_in": "r²SCAN", "starting_structure": "a calculated one from the Alexandria database"}, "values": {"sites": {"Pd1": {"Vzz_1e21_V_per_m2": -4.01, "asymmetry": 0.25, "isotope": "105Pd", "quadrupole_coupling_size_MHz": 64.0, "highest_NQR_line_MHz": 19.0}, "Pd2": {"Vzz_1e21_V_per_m2": -3.61, "asymmetry": 0.23, "isotope": "105Pd", "quadrupole_coupling_size_MHz": 57.6, "highest_NQR_line_MHz": 17.1}, "Zn1": {"Vzz_1e21_V_per_m2": -2.73, "asymmetry": 0.51, "Vzz_axis": "at 88° to its shortest bond (to Zn)", "isotope": "67Zn", "quadrupole_coupling_size_MHz": 8.04, "highest_NQR_line_MHz": 2.31}, "Zn2": {"Vzz_1e21_V_per_m2": -2.7, "asymmetry": 0.14, "Vzz_axis": "at 86° to its shortest bond (to Zn)", "isotope": "67Zn", "quadrupole_coupling_size_MHz": 7.98, "highest_NQR_line_MHz": 2.38}, "Zn3": {"Vzz_1e21_V_per_m2": 1.87, "asymmetry": 0.51, "Vzz_axis": "towards a neighbouring Zn", "isotope": "67Zn", "quadrupole_coupling_size_MHz": 5.51, "highest_NQR_line_MHz": 1.58}, "Zn4": {"Vzz_1e21_V_per_m2": 4.47, "asymmetry": 0.1, "Vzz_axis": "at 88° to its shortest bond (to Pd)", "isotope": "67Zn", "quadrupole_coupling_size_MHz": 13.2, "highest_NQR_line_MHz": 3.94}}}, "ground_state": {"method": "r²SCAN", "program": "our DFT code", "energy_above_hull_meV_per_atom": 7, "magnetic_order": "none"}, "notes_on_the_results": {"notes": ["The gradient at Pd1 and Pd2 is what is left of large parts that cancel. In our repeats of gradients over 0.3 × 10²¹ V/m² that passed our other checks, our DFT code's and VASP's sizes differed by over a quarter at 3 of 36 sites of Pd and 12 of 55 of Pt.", "At Pd1 and Pd2, a coarser mesh of k-points may change the gradient by up to a quarter, or by 0.04 × 10²¹ V/m² where it is small."]}, "run_times": {"this_property": ["Our DFT code, r²SCAN single point with electric field gradients, 2 runs (11 atoms): 13 s (588 k-points) and 22 s (1,296 k-points) on 16 vCPUs (AMD EPYC)."]}}